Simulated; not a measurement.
{"formula": "Sr3MgAg3", "space_group": "C2/m", "property": "electric field gradients and quadrupole couplings", "method": {"name": "r²SCAN", "program": "dft", "known_error": "In our tests on 74 crystals, 83 quadrupole couplings of various elements lay typically 10% from the measured ones, and within 25% four times in five, though small ones can be far off."}, "notes": ["The gradients are for atoms at rest. Vzz is the tensor's principal value of largest size. A coupling is the size of eQVzz/h, for the isotope's tabulated quadrupole moment Q (Stone, IAEA, INDC(NDS)-0833, 2021). A site's number counts its element's sites in the structure's order."], "caution": "Some of these results are doubtful; see the notes after them.", "values": {"sites": {"Sr1": {"Vzz_1e21_V_per_m2": 3.47, "asymmetry": 0.35, "isotope": "87Sr", "quadrupole_coupling_size_MHz": 25.6, "highest_NQR_line_MHz": 4.23}, "Sr2": {"Vzz_1e21_V_per_m2": 1.36, "asymmetry": 0.38, "isotope": "87Sr", "quadrupole_coupling_size_MHz": 10.0, "highest_NQR_line_MHz": 1.65}, "Sr3": {"Vzz_1e21_V_per_m2": 1.87, "asymmetry": 0.49, "isotope": "87Sr", "quadrupole_coupling_size_MHz": 13.8, "highest_NQR_line_MHz": 2.25}, "Mg": {"Vzz_1e21_V_per_m2": 0.08, "asymmetry": 0.19, "Vzz_axis": "towards a neighbouring Ag", "isotope": "25Mg", "quadrupole_coupling_size_MHz": 0.391, "highest_NQR_line_MHz": 0.117}, "Ag1": {"Vzz_1e21_V_per_m2": -5.7, "asymmetry": 0.5}, "Ag2": {"Vzz_1e21_V_per_m2": 5.22, "asymmetry": 0.23}, "Ag3": {"Vzz_1e21_V_per_m2": 5.67, "asymmetry": 0.58}}}, "structure": {"cell": {"a": 12.445, "b": 4.59, "c": 15.907, "beta": 110.36}, "sites": [["Sr", "4i", 0.0175, 0, 0.3783], ["Sr", "4i", 0.1037, 0, 0.9225], ["Sr", "4i", 0.2403, 0, 0.2306], ["Mg", "4i", 0.2587, 0, 0.5842], ["Ag", "4i", 0.3776, 0, 0.4582], ["Ag", "4i", 0.3977, 0, 0.9227], ["Ag", "4i", 0.4542, 0, 0.7632]], "relaxed_in": "r²SCAN", "starting_structure": "a calculated one from the Alexandria database"}, "ground_state": {"method": "r²SCAN", "program": "dft", "energy_above_hull_meV_per_atom": 14, "magnetic_order": "none"}, "notes_on_the_results": {"notes": ["At Mg, a coarser mesh of k-points changes the gradient by 45%.", "At Sr1, Sr2, Sr3, Ag1, Ag2 and Ag3, a coarser mesh of k-points may change the gradient by up to a quarter, or by 0.04 × 10²¹ V/m² where it is small."]}, "run_times": {"this_property": ["r²SCAN single point with electric field gradients, 2 runs (14 atoms): 25 s (288 k-points) and 30 s (432 k-points) on 16 vCPUs (AMD EPYC)."]}}